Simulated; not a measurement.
{"formula": "Hf6ON", "space_group": "P-31c", "property": "electric field gradients and quadrupole couplings", "method": {"name": "r²SCAN", "program": "dft", "known_error": "In our tests on 74 crystals, 83 quadrupole couplings of various elements lay typically 10% from the measured ones, and within 25% four times in five, though small ones can be far off."}, "notes": ["The gradients are for atoms at rest. Vzz is the tensor's principal value of largest size. A coupling is the size of eQVzz/h, for the isotope's tabulated quadrupole moment Q (Stone, IAEA, INDC(NDS)-0833, 2021).", "Spin–orbit coupling is left out, which can move the gradients at and beside Hf. In our tests it moved some heavy elements' by next to nothing, and Bi's in Bi₂Se₃ by over half."], "caution": "Some of these results are doubtful; see the notes after them.", "structure": {"cell": {"a": 5.563, "c": 10.292}, "sites": [["Hf", "12i", 0.007, 0.3304, 0.1233], ["O", "2c", "1/3", "2/3", 0.25], ["N", "2b", 0, 0, 0]], "relaxed_in": "r²SCAN", "starting_structure": "a calculated one from the Alexandria database"}, "values": {"sites": {"Hf": {"Vzz_1e21_V_per_m2": -13.4, "asymmetry": 0.32, "isotope": "177Hf", "quadrupole_coupling_size_MHz": 1094, "highest_NQR_line_MHz": 232}, "O": {"Vzz_1e21_V_per_m2": -0.16, "asymmetry": 0.0, "isotope": "17O", "quadrupole_coupling_size_MHz": 0.096, "highest_NQR_line_MHz": 0.029}, "N": {"Vzz_1e21_V_per_m2": -0.35, "asymmetry": 0.0, "Vzz_axis": "along c", "isotope": "14N", "quadrupole_coupling_size_MHz": 0.171, "highest_NQR_line_MHz": 0.128}}}, "ground_state": {"method": "r²SCAN", "program": "dft", "energy_above_hull_meV_per_atom": 4, "magnetic_order": "none"}, "notes_on_the_results": {"notes": ["By Löwdin's projections, N's p orbital along the axis of Vzz holds 1.41 electrons, and the two across it 1.39 each on average. These counts move charge from anions to cations, so they compare only between sites with like neighbours, and to about 0.03 electron. In our tests an imbalance of under 0.2 electron followed the gradient poorly.", "At Hf and O, a coarser mesh of k-points may change the gradient by up to a quarter, or by 0.04 × 10²¹ V/m² where it is small."]}, "run_times": {"this_property": ["r²SCAN single point with electric field gradients, 2 runs (16 atoms): 16 s (405 k-points) and 25 s (1,008 k-points) on 16 vCPUs (AMD EPYC).", "r²SCAN single point (16 atoms, 405 k-points): 31 s on 16 vCPUs (Intel Xeon).", "Together these used 19 vCPU-minutes."]}}